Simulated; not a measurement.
{"material": "amorphous Sr₀.₇Al₀.₃O₀.₈₄N₀.₂₁ on 4H-SiC", "family": "amorphous insulators on GaN and silicon carbide", "design": {"channel": "4H-SiC", "host": "Sr", "guest": "Al", "share": 0.3, "nitrogen": 0.2}, "what": "one cell of amorphous Sr₀.₇Al₀.₃O₀.₈₄N₀.₂₁", "formula": "Al16Sr38N12O44", "method": "Quenched from the melt with the learned potential PET-MAD, which also gave the vibrations, and relaxed with its cell in r²SCAN (our DFT code). The gap with vibrations is from one snapshot, so its difference from the gap at rest is noisy. A gap is at Γ. It passes over one filled level for every 20 anions, and up to as many empty ones that are spread over fewer than ten atoms. Our DFT code is version 0.2.0, and VASP is version 6.6.1, in our patched build r10. PET-MAD gives forces in two ways, as the gradient of its energy and by a quicker direct prediction, which needn't agree with it. This cell was quenched with the gradient, and the glasses in the method's own check against measurements with the direct forces. The optical permittivity is from r²SCAN in VASP.", "check_against_measurements": {"summary": "Barriers for holes were compared with 18 photoemission values from three groups, mostly of simple oxides on GaN. A change of insulator within one group's values was 0.63 eV off, against 1.03 eV for predicting no change, but among the metal oxides alone it was hardly better than predicting no change. Barriers for electrons failed the same check (1.6 eV off, no better than no change), and oxynitrides, the interface's own dipole and the other properties are unchecked.", "properties": {"barrier for holes": {"bar": "missed, with an error in a change of 0.63 eV, where 0.5 was allowed and predicting no change gives 1.03", "least_change_taken_as_resolved": "0.65 eV"}}, "failed": {"barrier for electrons": "an error in a change of 1.63 eV, against a bar of 0.50 and 1.60 for predicting no change"}}, "known_limit": "Against 12 measured cases on GaN and SiC, ten of this method's conduction edges were within about 0.8 eV, as often high as low. MgO's was about 3 eV too low, and that of an oxide of Al and Ti 1.5 eV too high. So a change in the barrier for electrons between insulators was no better than predicting none.", "caveats": ["By our own rule, a cell is partly crystallised if its cations' strongest Bragg peak is over half a perfect crystal's. Glassy ones have 0.15 to 0.4 of it, and some lie between.", "The hybrid's gaps of these glasses can miss those of real films by about 2 eV either way. Silica's is 9.9 eV against a measured 8.9 (Afanas'ev and Stesmans, 2000), and MgO's barriers on GaN are 2.3 eV for holes and 0.1 for electrons, against a measured 1.2 and 2.8 (Supardan and colleagues, 2019)."], "quench_ps": 13.8, "partly_crystallised": false, "density_g_cm3": 4.018, "optical_permittivity_zz": 3.514, "gap_ev": {"r2scan": 1.6, "hse06": 2.379, "dielectric_dependent_pbe0": 3.34, "dielectric_dependent_pbe0_with_vibrations": 3.362}, "cations": {"Al": {"anions_around": 3.938, "median_bond_angstrom": 1.81}, "Sr": {"anions_around": 5.526, "median_bond_angstrom": 2.563}}, "largest_force_left_ev_angstrom": 0.036, "structure_from_learned_potential": {"lattice_angstrom": [[12.406, 0.0, 0.0], [0.0, 12.406, 0.0], [0.0, 0.0, 12.406]], "sites_fractional": [["Sr", 0.6679, 0.168, 0.494], ["O", 0.4239, 0.2485, 0.0545], ["O", 0.2803, 0.6754, 0.9875], ["Sr", 0.2865, 0.3208, 0.3808], ["O", 0.1429, 0.4531, 0.4464], ["Al", 0.5913, 0.7843, 0.2809], ["O", 0.6568, 0.5049, 0.3467], ["O", 0.7408, 0.3856, 0.8859], ["O", 0.9523, 0.4719, 0.87], ["Sr", 0.3879, 0.63, 0.3901], ["N", 0.6122, 0.2975, 0.6411], ["Al", 0.7906, 0.7037, 0.6283], ["O", 0.4448, 0.4369, 0.3664], ["Sr", 0.1066, 0.5953, 0.9305], ["Sr", 0.5166, 0.1338, 0.205], ["Sr", 0.4069, 0.0872, 0.9415], ["Al", 0.3045, 0.2577, 0.1295], ["Sr", 0.7663, 0.2733, 0.1955], ["Al", 0.9586, 0.5205, 0.7336], ["Sr", 0.9426, 0.0344, 0.7186], ["Sr", 0.9233, 0.742, 0.1425], ["O", 0.6525, 0.7632, 0.6558], ["O", 0.0839, 0.5891, 0.7247], ["Sr", 0.5622, 0.372, 0.9828], ["O", 0.5704, 0.5804, 0.5554], ["O", 0.6126, 0.2606, 0.3365], ["O", 0.002, 0.6702, 0.3249], ["O", 0.3014, 0.0743, 0.7798], ["O", 0.4691, 0.8568, 0.9174], ["O", 0.2516, 0.3789, 0.1785], ["O", 0.7291, 0.754, 0.2457], ["Al", 0.9825, 0.9939, 0.1957], ["Sr", 0.1318, 0.5297, 0.2603], ["O", 0.6847, 0.1149, 0.0958], ["N", 0.9517, 0.4136, 0.6315], ["N", 0.1246, 0.0212, 0.2207], ["Sr", 0.2145, 0.8561, 0.9176], ["Sr", 0.857, 0.1165, 0.0038], ["Sr", 0.7072, 0.9456, 0.6455], ["Sr", 0.0395, 0.6117, 0.5119], ["Sr", 0.9944, 0.3317, 0.4477], ["O", 0.8662, 0.8252, 0.6107], ["O", 0.0426, 0.5371, 0.095], ["O", 0.8266, 0.5482, 0.1109], ["O", 0.206, 0.1809, 0.0498], ["Sr", 0.0191, 0.7785, 0.7249], ["O", 0.5147, 0.5555, 0.9893], ["Al", 0.9334, 0.4498, 0.1123], ["Sr", 0.0572, 0.2428, 0.1822], ["O", 0.9108, 0.1858, 0.5866], ["O", 0.5866, 0.7384, 0.426], ["N", 0.2444, 0.9803, 0.4363], ["O", 0.3304, 0.5727, 0.6345], ["Sr", 0.1399, 0.1431, 0.8699], ["Al", 0.9639, 0.2781, 0.6863], ["N", 0.8482, 0.6178, 0.7281], ["Sr", 0.2031, 0.1341, 0.593], ["Sr", 0.7463, 0.9782, 0.2365], ["Al", 0.5682, 0.3949, 0.3083], ["O", 0.7689, 0.0025, 0.4491], ["N", 0.9185, 0.9386, 0.076], ["O", 0.3229, 0.2885, 0.5755], ["Sr", 0.1441, 0.8128, 0.3091], ["Sr", 0.6378, 0.5827, 0.1419], ["O", 0.1234, 0.1871, 0.3998], ["Sr", 0.4237, 0.6697, 0.8609], ["O", 0.5611, 0.0831, 0.8279], ["N", 0.8154, 0.9604, 0.8518], ["O", 0.5949, 0.3957, 0.1681], ["Sr", 0.8039, 0.6036, 0.9105], ["Al", 0.88, 0.3544, 0.9088], ["O", 0.9519, 0.9011, 0.2999], ["O", 0.533, 0.0248, 0.5782], ["Al", 0.2032, 0.0818, 0.3355], ["O", 0.5014, 0.6851, 0.2276], ["O", 0.9045, 0.2402, 0.8164], ["Sr", 0.463, 0.4247, 0.5753], ["Sr", 0.3595, 0.5507, 0.1191], ["Al", 0.2915, 0.71, 0.6273], ["Sr", 0.4454, 0.9363, 0.4338], ["Al", 0.1759, 0.8956, 0.5318], ["Al", 0.2332, 0.063, 0.1347], ["Al", 0.6589, 0.6049, 0.4453], ["O", 0.9076, 0.1181, 0.2317], ["O", 0.0509, 0.9616, 0.8665], ["N", 0.3073, 0.1501, 0.2416], ["Sr", 0.7022, 0.2129, 0.7912], ["Al", 0.5511, 0.7203, 0.5703], ["O", 0.2664, 0.6712, 0.2527], ["N", 0.5434, 0.921, 0.2516], ["Sr", 0.4275, 0.9199, 0.7328], ["N", 0.9138, 0.3167, 0.0469], ["N", 0.7916, 0.6272, 0.4968], ["Sr", 0.1882, 0.4274, 0.6437], ["Sr", 0.407, 0.8205, 0.1142], ["Al", 0.9317, 0.8994, 0.9329], ["Sr", 0.8343, 0.8114, 0.4164], ["O", 0.944, 0.3986, 0.2574], ["O", 0.2959, 0.9689, 0.0538], ["Sr", 0.9561, 0.0541, 0.4367], ["Sr", 0.8476, 0.5567, 0.3135], ["O", 0.9697, 0.7552, 0.9311], ["O", 0.1003, 0.2438, 0.7103], ["Sr", 0.7449, 0.4559, 0.6381], ["Sr", 0.6434, 0.9538, 0.9509], ["Sr", 0.4567, 0.1733, 0.6756], ["O", 0.4226, 0.7737, 0.5778], ["O", 0.2806, 0.7811, 0.7511], ["O", 0.0771, 0.9655, 0.6006], ["N", 0.1848, 0.752, 0.5303]]}, "structure_after_r2scan": {"lattice_angstrom": [[12.457, 0.246, 0.125], [0.246, 12.284, 0.085], [0.125, 0.085, 12.521]], "sites_fractional": [["Sr", 0.6518, 0.1688, 0.4845], ["O", 0.4229, 0.238, 0.0501], ["O", 0.2953, 0.6693, 0.9891], ["Sr", 0.2863, 0.3199, 0.3816], ["O", 0.1384, 0.4538, 0.4485], ["Al", 0.5894, 0.7876, 0.2767], ["O", 0.6525, 0.5026, 0.3387], ["O", 0.7432, 0.3645, 0.8972], ["O", 0.9442, 0.4704, 0.8729], ["Sr", 0.3744, 0.6387, 0.3967], ["N", 0.6137, 0.2975, 0.6346], ["Al", 0.7742, 0.6969, 0.6217], ["O", 0.4366, 0.4429, 0.3778], ["Sr", 0.1148, 0.594, 0.9278], ["Sr", 0.5175, 0.1341, 0.2018], ["Sr", 0.4241, 0.0714, 0.9387], ["Al", 0.3057, 0.2559, 0.1306], ["Sr", 0.7728, 0.2765, 0.1994], ["Al", 0.947, 0.5213, 0.7388], ["Sr", 0.9654, 0.0463, 0.7377], ["Sr", 0.9283, 0.729, 0.1295], ["O", 0.6397, 0.7682, 0.6477], ["O", 0.0676, 0.593, 0.7288], ["Sr", 0.5651, 0.3585, 0.9894], ["O", 0.5626, 0.5814, 0.5475], ["O", 0.6085, 0.2666, 0.3245], ["O", 0.9948, 0.6718, 0.3242], ["O", 0.3145, 0.0756, 0.7815], ["O", 0.4862, 0.8586, 0.9178], ["O", 0.2584, 0.3813, 0.1815], ["O", 0.7272, 0.748, 0.2437], ["Al", 0.9823, 0.9939, 0.2031], ["Sr", 0.1272, 0.5282, 0.2602], ["O", 0.6905, 0.1282, 0.0958], ["N", 0.9507, 0.4168, 0.6341], ["N", 0.1248, 0.0207, 0.2191], ["Sr", 0.2093, 0.8593, 0.9139], ["Sr", 0.8682, 0.1217, 0.0092], ["Sr", 0.71, 0.9495, 0.6376], ["Sr", 0.0328, 0.6202, 0.5164], ["Sr", 0.9949, 0.3347, 0.4504], ["O", 0.8533, 0.8123, 0.5977], ["O", 0.0376, 0.5448, 0.094], ["O", 0.8202, 0.5416, 0.1058], ["O", 0.205, 0.1883, 0.0564], ["Sr", 0.9672, 0.7742, 0.7451], ["O", 0.5589, 0.5561, 0.9648], ["Al", 0.9359, 0.4506, 0.1094], ["Sr", 0.0584, 0.2408, 0.1894], ["O", 0.9038, 0.1875, 0.6004], ["O", 0.5821, 0.7419, 0.4199], ["N", 0.2399, 0.9738, 0.4354], ["O", 0.3273, 0.5699, 0.6481], ["Sr", 0.1555, 0.1635, 0.8758], ["Al", 0.9664, 0.2801, 0.6888], ["N", 0.8267, 0.6143, 0.7308], ["Sr", 0.2125, 0.1283, 0.5924], ["Sr", 0.7485, 0.9815, 0.2329], ["Al", 0.5546, 0.4023, 0.3072], ["O", 0.7651, 0.0062, 0.4509], ["N", 0.9136, 0.9352, 0.0886], ["O", 0.3231, 0.2865, 0.5744], ["Sr", 0.1397, 0.8126, 0.31], ["Sr", 0.6351, 0.5861, 0.141], ["O", 0.1216, 0.1866, 0.3999], ["Sr", 0.4332, 0.668, 0.86], ["O", 0.5838, 0.0747, 0.8168], ["N", 0.8454, 0.9353, 0.8474], ["O", 0.5483, 0.4175, 0.1677], ["Sr", 0.753, 0.5639, 0.9054], ["Al", 0.8861, 0.3482, 0.9137], ["O", 0.9549, 0.9096, 0.3145], ["O", 0.525, 0.0276, 0.5722], ["Al", 0.2009, 0.078, 0.3343], ["O", 0.4983, 0.6922, 0.2267], ["O", 0.9162, 0.2378, 0.8216], ["Sr", 0.4584, 0.427, 0.5783], ["Sr", 0.3675, 0.546, 0.132], ["Al", 0.2905, 0.7098, 0.6324], ["Sr", 0.4416, 0.94, 0.428], ["Al", 0.1734, 0.8885, 0.5329], ["Al", 0.2338, 0.0628, 0.133], ["Al", 0.6506, 0.6027, 0.4372], ["O", 0.9054, 0.1224, 0.2312], ["O", 0.0576, 0.0023, 0.9029], ["N", 0.3061, 0.1454, 0.2416], ["Sr", 0.7165, 0.2126, 0.7758], ["Al", 0.5447, 0.7231, 0.5617], ["O", 0.2604, 0.6635, 0.2533], ["N", 0.5467, 0.9287, 0.2474], ["Sr", 0.4373, 0.9135, 0.728], ["N", 0.9238, 0.315, 0.0502], ["N", 0.7813, 0.6194, 0.4923], ["Sr", 0.1827, 0.4297, 0.6411], ["Sr", 0.4106, 0.8222, 0.1045], ["Al", 0.9546, 0.9084, 0.9488], ["Sr", 0.8282, 0.8092, 0.409], ["O", 0.946, 0.402, 0.2564], ["O", 0.2973, 0.9712, 0.0471], ["Sr", 0.9526, 0.0528, 0.4499], ["Sr", 0.8431, 0.5621, 0.3081], ["O", 0.0228, 0.775, 0.9399], ["O", 0.1033, 0.2411, 0.7034], ["Sr", 0.7466, 0.4516, 0.62], ["Sr", 0.6677, 0.9446, 0.9393], ["Sr", 0.461, 0.1757, 0.6808], ["O", 0.4149, 0.7753, 0.5709], ["O", 0.2916, 0.7839, 0.7526], ["O", 0.077, 0.9627, 0.6056], ["N", 0.1895, 0.7437, 0.5272]]}, "run_times": ["r²SCAN and HSE06 on the channel's crystal in our DFT code (8 atoms): 8 s on 16 vCPUs (Intel Xeon).", "melt and quench of the insulator on the channel with PET-MAD, 10 runs (281 atoms): 626 to 1,170 s each on 16 vCPUs (AMD EPYC, Intel Xeon).", "r²SCAN relaxation of the stack in our DFT code, 10 runs (377 atoms): 323 to 743 s each on 16 vCPUs (AMD EPYC, Intel Xeon).", "melt, quench and vibrations of the glass with PET-MAD, on its energy's gradient, 6 runs (110 atoms): 2,585 to 3,644 s each on 4 vCPUs (AMD EPYC).", "r²SCAN relaxation of the glass in our DFT code, 6 runs (110 atoms): 165 to 582 s each on 16 vCPUs (AMD EPYC, Intel Xeon).", "levels of the glass in our DFT code, once with HSE06 and twice with dielectric-dependent PBE0, 6 runs (110 atoms): 244 to 824 s each on 16 vCPUs (AMD EPYC, Intel Xeon)."]}